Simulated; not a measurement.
{"formula": "PdCuGa", "space_group": "C2/m", "property": "relaxed structure and formation energy", "method": {"name": "r²SCAN", "program": "dft", "known_error": "On alloys and other crystals with few anions or none in our tests, it missed measured formation enthalpies by 0.05 eV per atom and volumes by 1.5% on average. Its competing phases and elements may have used any of our builds. Put on one zero, their energies agreed within 0.13 meV per atom in nine of ten, but about one magnetic run in fifty ended in another state."}, "notes": ["The hull is built from a list of measured and predicted phases of these elements, in the same method. Most of those were relaxed by a learned potential and then loosely by DFT, which in a few left the potential's cell as it was.", "In our tests the cohesive energies of 22 transition metals missed by 0.4 eV per atom on average, and a compound carries its elements' errors in proportion.", "The states at the Fermi level are averaged over about 0.1 eV.", "The formation energy is relative to fcc Pd (ferromagnetic in r²SCAN, unlike the real metal; the moments lower that metal by about 10 meV per Pd atom), fcc Cu and α-Ga.", "Our list of phases has no other structure of this formula, so none was compared."], "caution": "Some of these results are doubtful; see the notes after them.", "structure": {"cell": {"a": 8.641, "b": 4.279, "c": 5.121, "beta": 120.38}, "sites": [["Pd", "4i", 0.1748, 0, 0.2657], ["Cu", "4i", 0.5121, 0, 0.7613], ["Ga", "4i", 0.1686, 0, 0.7597]], "relaxed_in": "r²SCAN", "before_relaxation": {"source": "a calculated one from the Alexandria database", "space_group": "C2/m", "cell": {"a": 9.133, "b": 3.99, "c": 5.226, "beta": 116.13}, "sites": [["Pd", "4i", 0.1737, 0, 0.1141], ["Cu", "4i", 0.4924, 0, 0.7445], ["Ga", "4i", 0.1632, 0, 0.6055]]}}, "values": {"formation_energy_eV_per_atom": -0.35, "energy_above_hull_meV_per_atom": 87, "cohesive_energy_eV_per_atom": 3.96, "band_gap_eV": 0.0, "states_at_fermi_level_per_eV_per_atom": 0.32, "unenhanced_sommerfeld_coefficient_mJ_per_K2_per_mol_of_atoms": 0.75, "density_g_per_cm3": 9.75, "volume_Å3_per_atom": 13.61, "magnetic_order": "none", "dimensions_of_bonding": 3, "is_polar": false, "nearest_neighbours_Å": {"Cu–Ga": 2.53, "Pd–Ga": 2.56}, "neighbours": {"Pd": "5 Ga (2 at 2.56, 2 at 2.57 and 1 at 2.90 Å), 4 Cu (2 at 2.64, 1 at 2.73 and 1 at 2.78 Å) and 3 Pd (1 at 2.87 and 2 at 2.98 Å)", "Cu": "4 Ga (2 at 2.53, 1 at 2.60 and 1 at 2.96 Å), 2 Cu at 2.56 and 2.58 Å and 4 Pd (2 at 2.64, 1 at 2.73 and 1 at 2.78 Å)", "Ga": "4 Cu (2 at 2.53, 1 at 2.60 and 1 at 2.96 Å), 5 Pd (2 at 2.56, 2 at 2.57 and 1 at 2.90 Å) and 1 Ga at 2.78 Å"}, "lowest_mixture_of_other_formulas": [{"formula": "PdGa", "space_group": "P2_13", "share_of_atoms": 0.667, "formation_energy_eV_per_atom": -0.656, "structure_is_from": "the Materials Project"}, {"formula": "Cu", "share_of_atoms": 0.333}], "energy_above_that_mixture_meV_per_atom": 87}, "notes_on_the_results": {"notes": ["DFT reaches this structure both by itself and after a learned potential has taken the relaxation's first steps. No distortion of lower symmetry was looked for, except any that an order of spins or orbitals brings, so the crystal may be unstable against one.", "The crystal's relaxation moved far from the starting structure.", "No lower state came from starting with parallel spins."]}, "run_times": {"relaxation_and_ground_state": ["The learned potential PET-MAD, first guess at the structure, which DFT may not use (6 atoms): 14 s on 4 vCPUs (AMD EPYC).", "r²SCAN single point, 6 runs (6 atoms): from 7 s (384 k-points, light settings) to 36 s (1,152 k-points) on 4 vCPUs (Intel Xeon), summing to 2.0 min.", "r²SCAN relaxation, 2 runs (6 atoms, 480 k-points): 15 s (7 steps) and 24 s (8 steps) on 16 vCPUs (Intel Xeon).", "r²SCAN relaxation, 2 runs (6 atoms): 13 s (240 k-points, 6 steps) and 26 s (200 k-points, 9 steps) on 4 vCPUs (Intel Xeon).", "r²SCAN single point with band energies (6 atoms, 560 k-points, bands at 777 k-points): 12 s on 16 vCPUs (Intel Xeon).", "Together these used 25 vCPU-minutes."]}}